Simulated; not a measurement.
{"property": "migration barrier, by several methods", "host": "HfSiO4", "host_structure": "zircon-type", "defect": "interstitial Ni", "charge": 0, "unpaired_electrons": 0, "definition": "The highest point of the lowest path that was found on which the guest can travel without end in at least one direction, counted from the defect's lowest form (a form is a relaxed local minimum), at a fixed charge and spin. As for diffusion in equilibrium, the path needn't pass through that form, though a guest that starts there has to get out of it first. The guest may take a host atom's site while that atom stays beside it (within 3.3 Å for the lowest form, unless the path has a lower one, and about 4.7 Å on the way, or 0.3 Å more in the larger cell). It leaves out the energy to form the defect, and any trapping at others. That path is r²SCAN's, for travel along [0 0 1]. A rough first look in r²SCAN tried the charges +2, +1 and 0. This one was taken as the lowest of those over part of the gap. It needn't be the stable one at a given Fermi level.", "in_every_method": "The structures are r²SCAN's, in fixed supercells on the host's r²SCAN lattice, and the other methods' values are at those. A method shares the doubts of those that it builds on. There is no zero-point, thermal or spin–orbit term, and the two functionals have no added dispersion term. The values are for supercells with no spin polarisation, and a state with opposite moments on two parts of the defect can be lower.", "check_against_measurements": "The only measured barriers of interstitials in oxides were of H, Li and He in TiO₂, SnO₂ and In₂O₃. The methods agreed far better with each other than with those. The search can miss a lower form or path, which no later method would mend, and a measured barrier can include trapping or be along a harder direction.", "methods": [{"method": "r²SCAN", "program": "dft", "how": "Plane-wave PAW DFT, on the host's r²SCAN lattice, with the supercell fixed and all atoms free. Forms were relaxed from many starts and joined by climbing-image elastic bands, in r²SCAN at 420 eV, in 96 sites with one mean-value k-point. The search then went on from its low forms and hops in 324 sites with the Γ point. In all it took 67 relaxations and 36 bands in r²SCAN. r²SCAN's barrier is from single points on the deciding structures, at 520 eV with one mean-value k-point. Those runs were made earlier, and aren't among the times below.", "known_error": "It missed 5 measured barriers in oxides by 0.42 eV on average (at worst 1.16 too low).", "barrier_eV": 0.17}, {"method": "HSE06", "program": "dft", "how": "r²SCAN's value, plus the change from r²SCAN to HSE06 in self-consistent single points, in 96 sites at 520 eV with one mean-value k-point.", "known_error": "It missed 5 measured barriers in oxides by 0.44 eV on average (at worst 1.17 too low).", "barrier_eV": 0.16}, {"method": "RPA+ on r²SCAN's orbitals", "program": "dft", "how": "r²SCAN's value, plus the change from r²SCAN to exact exchange with random-phase correlation and a local short-range correction, evaluated once on r²SCAN's orbitals. That is for the whole cell of 96 sites at 500 eV, without the cores' correlation, at the one k-point (½, ½, 0).", "known_error": "It missed 5 measured barriers in oxides by 0.47 eV on average (at worst 1.16 too low). Another k-point moved its change by up to 0.24 eV in a test with a small gap, and by 0.03 or less in four others.", "barrier_eV": 0.13, "each_run_with_its_scf": ["35.3 minutes on 32 vCPUs, with 29 GiB", "30.7 minutes on 32 vCPUs, with 29 GiB"]}, {"method": "RPA+ on HSE06's orbitals", "program": "dft", "how": "HSE06's value, plus the change from HSE06 to exact exchange with random-phase correlation and a local short-range correction, evaluated once on HSE06's orbitals. That is for the whole cell of 96 sites at 500 eV, without the cores' correlation, at the one k-point (½, ½, 0).", "known_error": "It missed 5 measured barriers in oxides by 0.47 eV on average (at worst 1.16 too low). Other k-points moved its change by up to 0.05 eV in five hops in Si and Ge.", "barrier_eV": 0.13, "each_run_with_its_scf": ["40.4 minutes on 32 vCPUs, with 42 GiB", "40.6 minutes on 32 vCPUs, with 42 GiB"]}, {"method": "CCSD(T) embedded in RPA+", "program": "dft", "how": "The value in RPA+ on HSE06's orbitals, plus the change when coupled cluster with singles, doubles and perturbative triples replaces it for 58 electrons on and around 1 Ni, 5 O and 2 Si, in the same cell and at the same k-point. It keeps about 8 to 11 virtual natural orbitals for each occupied one, with an MP2 correction for more. The rest of the crystal stays in RPA+.", "known_error": "It missed 5 measured barriers in oxides by 0.46 eV on average (at worst 1.13 too low). A larger region or more virtual orbitals moved it by up to 0.03 eV in five simple closed-shell hops.", "barrier_eV": 0.13, "each_run_with_its_scf_and_rpa": ["83.0 minutes on 32 vCPUs, with 42 GiB", "88.6 minutes on 32 vCPUs, with 43 GiB"]}], "warnings_in_those_runs": {"correlation_precision": "With these settings, the correlated method runs partly below double precision."}, "structures": {"about": "r²SCAN's places in the smaller cell, in Å, of the atoms near the change, at the minimum and then at the saddle, where like atoms are paired by nearness. The saddle needn't lie beside the minimum, so the arrows needn't show a single hop, and an atom's periodic image may be nearer to the guest than the place that is shown. A star marks CCSD(T)'s region.", "unit_cell_ang": [[6.582, 0.0, 0.0], [0.0, 6.582, 0.0], [0.0, 0.0, 5.971]], "supercell_ang": [[-6.582, 6.582, 5.971], [6.582, -6.582, 5.971], [6.582, 6.582, -5.971]], "atoms": ["Ni* 0.00 0.00 0.00 → -0.04 -0.10 0.57", "O* -1.80 -0.26 0.29 → -1.86 -0.22 0.20", "O* 1.84 -0.28 -0.37 → 1.85 -0.30 -0.36", "O* 0.61 -1.66 1.86 → 0.66 -1.64 1.78", "O* 0.57 1.88 1.10 → 0.57 1.84 1.12", "Si* -1.44 -1.49 -0.83 → -1.50 -1.48 -0.82", "O* -0.28 1.95 -1.24 → -0.29 1.89 -1.26", "Si* 1.78 -1.55 0.71 → 1.88 -1.58 0.69", "Hf -1.57 1.89 0.71 → -1.57 1.87 0.68", "Hf -1.52 -1.48 2.19 → -1.52 -1.48 2.18", "O -0.30 -1.70 -2.02 → -0.29 -1.49 -1.92", "O -1.49 0.61 2.60 → -1.60 0.61 2.61", "Hf 1.81 1.87 -0.83 → 1.79 1.83 -0.83", "O -1.50 -2.69 0.27 → -1.52 -2.69 0.27", "Si 1.79 1.82 2.17 → 1.81 1.81 2.18", "O 1.76 0.59 -2.71 → 1.78 0.59 -2.71", "O 1.80 -2.72 -0.41 → 1.84 -2.73 -0.43", "O 1.77 0.58 3.22 → 1.79 0.57 3.23"]}, "run_times": ["r²SCAN single point, in the DFT code, 2 runs (97 atoms): 13 to 14 s each on 16 vCPUs (AMD EPYC).", "HSE06 single point, in the DFT code, 2 runs (97 atoms): 74 s each on 16 vCPUs (AMD EPYC).", "RPA+ single point on r²SCAN's orbitals, in the DFT code, 2 runs (97 atoms): 1,842 to 2,119 s each on 32 vCPUs (AMD EPYC).", "RPA+ single point on HSE06's orbitals, in the DFT code, 2 runs (97 atoms): 2,426 to 2,436 s each on 32 vCPUs (AMD EPYC).", "CCSD(T) within RPA+ single point on HSE06's orbitals, in the DFT code, 2 runs (97 atoms): 4,983 to 5,320 s each on 32 vCPUs (AMD EPYC)."]}